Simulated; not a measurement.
{"formula": "Ca4BiAsN", "space_group": "I4mm", "property": "optical response and colour of a metal", "method": {"name": "r²SCAN+rVV10", "program": "dft", "known_error": "In our tests on 21 metals, its reflectance near 633 nm missed the measured one by 4 percentage points in the median, but by 19 to 28 in copper, TiN and AuAl₂, and in an earlier test by 38 in VN."}, "notes": ["The spectrum is that of independent particles, without local fields or spin–orbit coupling. The free electrons' damping isn't calculated, but taken as 0.1 eV. The transitions between bands are smeared by 0.1 eV, and their lifetimes, which would smooth peaks and dips, are left out.", "A reflectance is a flat surface's at normal incidence, and the colour is that of its mirror reflection in daylight. They and ε are means over polarisations. The film is free-standing and has that mean ε, and the sunlight is AM1.5G. The sphere is far smaller than the wavelength, and a value for a range is a mean over photon energy. The dip is the lowest clear local minimum from 390 to 750 nm, and its place is only rough.", "The lowest plasmon is taken as the first energy at which ε₁ rises through zero with an ε₂ under 2, or under 5 if that zero is sharp. The strongest peak of energy loss can lie far higher."], "structure": {"cell": {"a": 4.706, "c": 15.676}, "sites": [["Ca", "2a", 0, 0, 0], ["Ca", "2a", 0, 0, 0.323], ["Ca", "4b", 0, 0.5, 0.1523], ["Bi", "2a", 0, 0, 0.7999], ["As", "2a", 0, 0, 0.5209], ["N", "2a", 0, 0, 0.1577]], "relaxed_in": "r²SCAN+rVV10", "starting_structure": "a calculated one from the Open Quantum Materials Database"}, "values": {"unscreened_plasma_energy_of_free_electrons_eV": 2.47, "least_unscreened_plasma_energy_over_polarisations_eV": 2.02, "polarisation_of_plasmon_and_onset": "across c", "lowest_plasmon_eV": 1.59, "interband_onset_eV": null, "width_of_clear_window_above_plasmon_eV": 1.11, "reflectance_percent": {"450 nm": 24, "550 nm": 15, "633 nm": 8, "650 nm": 7}, "permittivity_at_633_nm": {"ε1": 3.3, "ε2": 0.37}, "dip_in_reflectance": {"wavelength_nm": 700, "reflectance_percent": 3}, "interband_ε2": {"0.5 eV": 21, "0.75 eV": 12, "1 eV": 8.0, "1.25 eV": 6.0, "1.5 eV": 3.7, "2 eV": 0.27, "3 eV": 2.2, "5 eV": 9.4}, "colour_CIELAB": {"L*": 45, "a*": -4, "b*": -18, "C*": 19}, "sunlight_absorbed_by_an_opaque_piece_percent": 68, "daylight_through_a_10_nm_film_percent": 92, "width_of_hyperbolic_range_eV": 0.05, "absorption_of_a_small_sphere_in_water_um2_per_um3": {"400 to 700 nm": 1.7, "700 to 1350 nm": 20}, "mean_interband_ε2_from_800_to_2500_nm": 10}, "ground_state": {"method": "r²SCAN+rVV10", "program": "dft", "energy_above_hull_meV_per_atom": 96, "magnetic_order": "none"}, "notes_on_the_results": {"notes": ["The free electrons' plasma energy is 2.47 eV (2.7 across c and 2.0 along c). The plasmon is given for light polarised across c, where the crystal conducts best. With the transitions between bands, the lowest plasmon lies at 1.59 eV, where that polarisation's ε₁ rises through zero and ε₂, with the free electrons' part, is 1.0. By axis, the lowest plasmons are: 1.59 eV across c and 1.73 eV (a zero at 0.40 eV is too damped) along c.", "Up to 8 eV, the mean ε₂ of the transitions between bands has local peaks of 23 at 0.6 eV and 13 at 3.8 eV. For light polarised across c, the ε₂ of the transitions between bands is already over 1 at 0.3 eV, the lowest energy that is looked at, so no onset is given. But it falls under 1 higher up. Counting only energies below 5 eV, it stays there longest from 1.58 eV, and that stretch ends at 2.71 eV. It stays under 1 from the plasmon up to 2.71 eV, which is a clear window of 1.11 eV.", "At 633 nm, depending on the polarisation, it reflects 9% across c and 7% along c, a contrast of 3 points by the unrounded values.", "Between 0.5 and 5 eV, a small sphere of it in water absorbs with its most prominent peak at 1.33 eV, where its cross-section for each volume is 40 μm² per μm³ and ε is −3.2 + 2.7i for the polarisation that absorbs most. By 5 eV that cross-section has risen further, to 48. The sphere's plasmon needs ε₁ near −3.5 and a small ε₂.", "From 1.65 eV to 1.70 eV the crystal is hyperbolic: ε₁ is negative for one polarisation and positive for another, and in both larger in size than ε₂. The loss matters least at 1.67 eV, where ε is 1.0 + 0.70i across c and −1.6 + 1.0i along c. Its lower end is set by the positive ε₁, and just beyond it ε is 0.68 + 0.77i across c. Its upper end is set by the negative ε₁, and just beyond it ε is −0.52 + 0.60i along c."]}, "run_times": {"this_property": ["r²SCAN+rVV10 single point with independent-particle optics (7 atoms, 400 k-points, 200-point k-mesh for the optics, 107 bands, k·p interpolation between the k-points): 58 s on 4 vCPUs (AMD EPYC)."]}}